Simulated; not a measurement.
{"material": "amorphous Hf₅₃La₄₇ oxynitride with 49% N", "family": "amorphous high-κ oxides", "design": {"base": "Hf", "second": "La", "second_percent": 47, "third": null, "third_percent": 0, "fourth": null, "fourth_percent": 0, "nitrogen": 49}, "nominal_atomic_percent": {"Hf": 21.92, "La": 19.44, "N": 28.73, "O": 29.91}, "method": "One cell of this glass, which learned potentials quenched from the melt and DFT then relaxed. One cell's values scatter about the glass's. Springs kept the hot anions from pairing. So fast a quench leaves more disorder than a real glass has, and the composition may really crystallise or unmix. VASP then calculated the cells in r²SCAN+rVV10 at one k-point, without spin. A cell counts as relaxed if no force is over 0.15 eV/Å. A learned potential proposes how the ions follow a strain or a field, and directions in which it slides are pinned. That can leave one cell's modulus a fifth too high. The moduli are Voigt's averages, an upper bound. Neighbours are counted within 1.32 times the cation's usual distance to its three nearest anions, and their means are over the cations. The mean bond length averages each kind of bond's median. The formation energy is from the elements' crystals and molecules, whose runs had their own cutoff and k-meshes, with no correction. The electrons' responses are plain r²SCAN's. The spectrum is of independent electrons on a finer mesh, with the empty bands raised by HSE06's shift. Tauc's line is fitted where α is 30,000 to 200,000 per cm, and no gap is given where it ends well below the cells' lowest transitions. The index is at 633 nm, from ε∞ in a finite field, with that spectrum's dispersion.", "check_against_measurements": {"summary": "Against measurements on dense films and bulk glasses of oxides and oxynitrides, this method's mean error, and its root-mean-square error in a change, were: density 1% low and 5% (45 cases); Young's modulus 18% low and 21% (29 cases); index 1% high and 3% (34 cases); dielectric constant κ 3% low and 37% (76 cases); Tauc gap 13% low and 23% (31 cases, and 1 with no value). Over amorphous materials of all sorts, they were 1% high and 2% for 50 bond lengths, and 1% high and 13% for 53 coordination numbers. No formation energy or thermal conductivity was compared.", "properties": {"density": {"bar": "met", "least_change_taken_as_resolved": "12%"}, "Young's modulus": {"bar": "missed, with an error in a change of 21% (23% among films), against a bar of 11% and 64% for predicting no change", "least_change_taken_as_resolved": "26%"}, "refractive index": {"bar": "missed, with an error in a change of 4.1% among films, against a bar of 3.5% and 19% for predicting no change", "least_change_taken_as_resolved": "7%"}, "dielectric constant κ": {"bar": "missed, with an error in a change of 37% (45% among films), against a bar of 15% and 90% for predicting no change", "least_change_taken_as_resolved": "57%"}, "Tauc gap": {"bar": "missed, with an error in a change of 23%, against a bar of 9% and 39% for predicting no change", "least_change_taken_as_resolved": "26%"}, "mean bond length": {"bar": "missed, with an error in a change of 2.7% among films, against a bar of 2% and 22% for predicting no change", "least_change_taken_as_resolved": "4%"}, "mean coordination number": {"bar": "missed, with an error in a change of 13% (15% among films), against a bar of 10% and 69% for predicting no change", "least_change_taken_as_resolved": "17%"}}}, "known_limit": "In the comparison with measurements, five of nine films with much La or Zr had a calculated κ of 1.6 to 1.8 times the measured one, though two of LaLuO₃ had a third too little. So a rise in κ that comes from adding either may not be real.", "atoms_in_the_cell": {"Hf": 22, "La": 19, "N": 29, "O": 29}, "density_g_per_cm3": 8.091, "youngs_modulus_gpa": 108.19, "mean_coordination": 5.927, "mean_bond_length_angstrom": 2.32, "formation_energy_ev_per_atom": -2.644, "static_dielectric_constant": 25.415, "refractive_index": 2.443, "tauc_gap_ev": 3.2, "bulk_modulus_gpa": 98.552, "shear_modulus_gpa": 41.073, "electronic_dielectric_constant": 5.57, "hse06_gap_between_levels_at_gamma_ev": 3.16, "failures": [], "structure_from_the_learned_potential": {"cubic_cell_side_angstrom": 11.537, "positions_angstrom": {"Hf": [[2.102, 1.441, 4.157], [10.279, 4.031, 2.915], [1.517, 7.755, 7.941], [0.881, 10.569, 8.882], [3.384, 9.703, 11.106], [11.012, 5.278, 8.358], [8.67, 3.306, 8.275], [3.411, 5.145, 8.457], [2.056, 10.389, 2.27], [5.441, 7.2, 11.14], [10.358, 3.784, 11.355], [3.573, 7.641, 2.463], [9.144, 9.592, 3.065], [3.748, 4.417, 2.553], [4.881, 6.306, 5.479], [5.418, 11.263, 8.979], [9.009, 0.028, 8.299], [10.908, 9.542, 11.506], [6.459, 7.927, 3.222], [11.386, 1.729, 9.274], [4.549, 8.221, 8.335], [6.749, 5.773, 8.673]], "La": [[6.968, 2.53, 11.253], [8.519, 1.226, 2.942], [5.739, 2.452, 5.842], [2.87, 2.042, 11.125], [1.293, 6.387, 11.264], [11.478, 0.918, 1.243], [3.257, 9.877, 5.406], [6.883, 9.307, 6.131], [4.927, 0.834, 2.462], [9.137, 6.148, 5.333], [9.286, 7.932, 8.76], [10.959, 9.98, 5.753], [7.038, 4.431, 2.963], [1.847, 4.69, 5.377], [10.56, 1.952, 5.802], [7.372, 10.165, 0.119], [9.046, 6.678, 0.57], [0.16, 7.007, 3.002], [2.902, 1.896, 7.449]], "N": [[3.956, 9.905, 1.877], [11.197, 7.753, 0.85], [0.413, 2.555, 11.122], [7.316, 6.683, 10.371], [2.618, 9.0, 9.292], [8.363, 1.653, 7.142], [3.232, 7.282, 6.926], [4.875, 3.17, 1.262], [10.981, 0.234, 7.575], [1.349, 2.439, 5.772], [4.089, 4.463, 6.658], [1.734, 0.869, 9.194], [10.101, 8.261, 4.226], [10.431, 5.521, 10.264], [1.366, 11.03, 4.195], [3.932, 0.977, 4.915], [6.132, 7.222, 7.228], [8.782, 9.788, 7.406], [10.875, 3.298, 7.94], [1.357, 10.378, 0.291], [4.73, 8.227, 4.265], [6.894, 6.484, 4.522], [9.833, 10.692, 1.414], [5.017, 10.019, 7.384], [8.739, 5.373, 7.721], [1.47, 5.819, 8.792], [5.387, 9.08, 10.304], [4.724, 6.257, 9.52], [8.868, 3.283, 1.267]], "O": [[1.356, 9.689, 7.027], [10.962, 2.119, 3.201], [9.071, 8.942, 10.766], [11.454, 8.777, 9.452], [11.313, 4.859, 1.347], [9.564, 11.203, 4.338], [11.136, 7.056, 7.155], [2.411, 0.964, 2.006], [2.621, 5.826, 1.619], [5.115, 4.402, 4.131], [3.409, 7.78, 0.305], [6.866, 3.751, 9.171], [7.895, 8.42, 1.746], [10.692, 11.405, 10.1], [7.233, 9.79, 3.801], [6.556, 1.94, 3.761], [9.265, 2.428, 10.031], [2.324, 3.414, 3.361], [6.957, 0.69, 1.17], [3.247, 6.094, 4.025], [9.097, 5.768, 2.79], [4.281, 0.085, 10.647], [1.894, 8.499, 3.136], [8.821, 3.531, 4.336], [3.249, 3.393, 9.367], [7.297, 0.048, 9.664], [11.226, 5.077, 4.435], [5.502, 6.762, 1.753], [5.139, 1.349, 7.932]]}}, "structure_relaxed_by_dft": {"cubic_cell_side_angstrom": 11.513, "positions_angstrom": {"Hf": [[2.095, 1.433, 4.159], [10.226, 4.01, 2.919], [1.546, 7.748, 7.903], [0.9, 10.527, 8.894], [3.4, 9.681, 11.082], [10.998, 5.283, 8.311], [8.658, 3.283, 8.233], [3.411, 5.12, 8.461], [2.008, 10.36, 2.258], [5.445, 7.173, 11.124], [10.337, 3.803, 11.32], [3.554, 7.637, 2.455], [9.149, 9.552, 3.032], [3.725, 4.442, 2.537], [4.873, 6.314, 5.461], [5.44, 11.234, 8.988], [9.009, 0.012, 8.285], [10.873, 9.537, 11.453], [6.451, 7.904, 3.199], [11.392, 1.722, 9.251], [4.592, 8.199, 8.3], [6.741, 5.744, 8.641]], "La": [[6.952, 2.491, 11.19], [8.466, 1.209, 2.981], [5.743, 2.453, 5.853], [2.868, 2.02, 11.136], [1.27, 6.442, 11.197], [11.428, 0.934, 1.238], [3.252, 9.86, 5.387], [6.877, 9.326, 6.073], [4.899, 0.836, 2.448], [9.108, 6.156, 5.327], [9.231, 7.903, 8.731], [10.951, 9.901, 5.759], [6.993, 4.42, 2.923], [1.852, 4.68, 5.369], [10.566, 1.93, 5.78], [7.363, 10.155, 0.129], [9.05, 6.669, 0.58], [0.2, 6.943, 3.003], [2.918, 1.875, 7.457]], "N": [[3.91, 9.872, 1.877], [11.154, 7.779, 0.899], [0.404, 2.573, 11.1], [7.314, 6.62, 10.366], [2.601, 8.958, 9.292], [8.351, 1.622, 7.112], [3.262, 7.292, 6.883], [4.851, 3.156, 1.285], [10.971, 0.228, 7.569], [1.367, 2.447, 5.784], [4.08, 4.438, 6.659], [1.752, 0.847, 9.215], [10.082, 8.212, 4.2], [10.457, 5.545, 10.227], [1.337, 11.01, 4.207], [3.912, 0.95, 4.941], [6.17, 7.233, 7.204], [8.758, 9.763, 7.374], [10.852, 3.298, 7.93], [1.349, 10.364, 0.254], [4.717, 8.188, 4.241], [6.868, 6.486, 4.52], [9.789, 10.687, 1.39], [5.029, 10.014, 7.374], [8.738, 5.374, 7.713], [1.479, 5.812, 8.751], [5.391, 9.077, 10.268], [4.737, 6.246, 9.497], [8.861, 3.25, 1.258]], "O": [[1.383, 9.683, 7.026], [10.93, 2.106, 3.209], [9.037, 8.93, 10.722], [11.428, 8.75, 9.457], [11.24, 4.872, 1.359], [9.547, 11.126, 4.323], [11.121, 7.095, 7.123], [2.368, 0.942, 2.02], [2.561, 5.844, 1.601], [5.082, 4.433, 4.126], [3.45, 7.763, 0.296], [6.829, 3.729, 9.066], [7.866, 8.393, 1.716], [10.658, 11.405, 10.075], [7.218, 9.796, 3.736], [6.495, 1.919, 3.766], [9.234, 2.461, 10.002], [2.332, 3.389, 3.339], [6.935, 0.701, 1.18], [3.199, 6.087, 4.0], [9.044, 5.737, 2.794], [4.309, 0.097, 10.664], [1.882, 8.483, 3.162], [8.757, 3.5, 4.319], [3.22, 3.395, 9.383], [7.313, 0.084, 9.673], [11.174, 5.032, 4.454], [5.488, 6.708, 1.763], [5.147, 1.354, 7.961]]}}, "run_times": ["melt and quench on the learned potential PET-MAD-S 1.6 (with VASP's single points, to correct its pressure), 6 runs (99 to 104 atoms): 10,231 to 11,670 s each on 4 vCPUs (AMD EPYC).", "r²SCAN+rVV10 relaxation in VASP, 6 runs (99 to 104 atoms): 629 to 3,431 s each on 16 vCPUs (AMD EPYC).", "r²SCAN response to a field in VASP, 4 runs (99 to 104 atoms): 4,752 to 6,548 s each on 16 vCPUs (AMD EPYC).", "r²SCAN+rVV10 force constants in VASP, 4 runs (99 to 104 atoms): 1,161 to 1,715 s each on 16 vCPUs (AMD EPYC).", "r²SCAN+rVV10 elastic constants in VASP, 6 runs (99 to 104 atoms): 2,060 to 5,788 s each on 16 vCPUs (AMD EPYC, Intel Xeon).", "HSE06 levels in VASP, 4 runs (99 to 104 atoms): 375 to 658 s each on 16 vCPUs (AMD EPYC, Intel Xeon).", "r²SCAN optical spectrum in VASP, 4 runs (99 to 104 atoms): 1,284 to 1,600 s each on 16 vCPUs (AMD EPYC)."]}